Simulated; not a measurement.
{"formula": "Ca3TaN3", "space_group": "Cmcm", "property": "core-level binding energy in X-ray photoemission", "of": {"line": "Ca 2p3/2"}, "method": {"name": "HSE06 without the valence electrons' spin–orbit coupling, with a core electron taken out of one atom in a supercell of 28 atoms, and the valence electrons relaxed (ΔSCF)", "program": "dft", "known_error": "In our tests without moments, this calculation in HSE06 missed 25 measured lines of B to Ti by 0.45 eV on average, mostly on the low side."}, "notes": ["The hole leaves the supercell charged. The DFT code adds 0.34 eV for its periodic images, with the electrons' permittivity of 5.5 to 15.0 that it gives in r²SCAN.", "Counted from the valence band's top, an energy tells as much of that top as of the atom's charge, and a spectrum that is counted from the Fermi level would lie higher.", "The sites of Ca are numbered as the structure lists them, and a value without a site is the mean over its atoms.", "The energies are the calculation's own, with no measured line to set their scale. In the supercell, the DFT code's search for a lower state of the electrons was off. Satellites, vibrations and surfaces are left out."], "values": {"binding_energy_from_the_valence_band_top_eV": 344.5, "binding_energy_from_the_valence_band_top_by_site_eV": {"Ca1": 344.72, "Ca2": 344.39}, "counted_from": "the valence band's top"}, "structure": {"cell": {"a": 8.738, "b": 10.627, "c": 5.146}, "sites": [["Ca", "4c", 0, 0.107, 0.25], ["Ca", "8g", 0.2194, 0.3889, 0.25], ["Ta", "4c", 0, 0.6918, 0.25], ["N", "4c", 0, 0.874, 0.25], ["N", "8g", 0.2032, 0.6174, 0.25]], "relaxed_in": "r²SCAN", "starting_structure": "a calculated one, made by putting other elements into a structure from the Materials Project or the Crystallography Open Database and relaxing it with the learned potential PET-OMat"}, "ground_state": {"method": "r²SCAN", "program": "dft", "energy_above_hull_meV_per_atom": 17, "magnetic_order": "none"}, "notes_on_the_results": {"notes": ["The same calculation in plain r²SCAN gives a mean of 347.14 eV. Part of that difference is the core's own, and alike in all of the element's crystals.", "The remaining notes are on the crystal's structure and ground state.", "At its size, the gap in r²SCAN is typically 20 to 40% too narrow, by our tests, and can be under half the real one."]}, "run_times": {"this_property": ["HSE06 single point (14 atoms, 32 k-points): 30 s on 16 vCPUs (Intel Xeon).", "r²SCAN DFPT permittivity and Born charges with their ground state (14 atoms, 128 k-points, 250-point k-mesh for the density and further k-points of its own for the field's response): 3.2 min on 16 vCPUs (Intel Xeon).", "pydefect, image-charge correction: 1 s on 4 vCPUs (AMD EPYC).", "HSE06 ΔSCF core-level binding energy from a ground state and a spin-polarised core-hole run, 2 runs (28 atoms, 16 k-points): 5.3 to 5.5 min each on 16 vCPUs.", "r²SCAN single point (14 atoms, 32 k-points): 5 s on 4 vCPUs (AMD EPYC).", "r²SCAN ΔSCF core-level binding energy from a ground state and a spin-polarised core-hole run, 2 runs (28 atoms, 16 k-points): 44 to 58 s each on 16 vCPUs (Intel Xeon).", "Together these used 4.3 vCPU-hours."]}}